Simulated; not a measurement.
{"formula": "Zn2AsPO7", "space_group": "Cm", "property": "electric field gradients and quadrupole couplings", "method": {"name": "r²SCAN", "program": "dft", "known_error": "In our tests on 74 crystals, 83 quadrupole couplings of various elements lay typically 10% from the measured ones, and within 25% four times in five, though small ones can be far off."}, "notes": ["The gradients are for atoms at rest. Vzz is the tensor's principal value of largest size. A coupling is the size of eQVzz/h, for the isotope's tabulated quadrupole moment Q (Stone, IAEA, INDC(NDS)-0833, 2021). A site's number counts its element's sites in the structure's order.", "The remaining notes are on the crystal's structure and ground state.", "The gap in r²SCAN is typically 20 to 30% too narrow, by our tests."], "values": {"sites": {"Zn": {"Vzz_1e21_V_per_m2": 6.72, "asymmetry": 0.16, "isotope": "67Zn", "quadrupole_coupling_size_MHz": 19.8, "highest_NQR_line_MHz": 5.91}, "As": {"Vzz_1e21_V_per_m2": 15.9, "asymmetry": 0.15, "Vzz_axis": "towards a neighbouring O", "isotope": "75As", "quadrupole_coupling_size_MHz": 119, "highest_NQR_line_MHz": 60.0}, "P": {"Vzz_1e21_V_per_m2": 5.85, "asymmetry": 0.26}, "O1": {"Vzz_1e21_V_per_m2": 14.3, "asymmetry": 0.5, "isotope": "17O", "quadrupole_coupling_size_MHz": 8.85, "highest_NQR_line_MHz": 2.54}, "O2": {"Vzz_1e21_V_per_m2": 16.2, "asymmetry": 0.08, "isotope": "17O", "quadrupole_coupling_size_MHz": 10.0, "highest_NQR_line_MHz": 3.0}, "O3": {"Vzz_1e21_V_per_m2": 9.31, "asymmetry": 0.46, "isotope": "17O", "quadrupole_coupling_size_MHz": 5.76, "highest_NQR_line_MHz": 1.67}, "O4": {"Vzz_1e21_V_per_m2": 9.96, "asymmetry": 0.45, "isotope": "17O", "quadrupole_coupling_size_MHz": 6.16, "highest_NQR_line_MHz": 1.78}, "O5": {"Vzz_1e21_V_per_m2": 14.0, "asymmetry": 0.55, "isotope": "17O", "quadrupole_coupling_size_MHz": 8.65, "highest_NQR_line_MHz": 2.46}}}, "structure": {"cell": {"a": 6.682, "b": 8.31, "c": 4.726, "beta": 106.42}, "sites": [["Zn", "4b", 0, 0.1927, 0], ["As", "2a", 0.258, 0, 0.6182], ["P", "2a", 0.6954, 0, 0.4389], ["O", "2a", 0.0975, 0, 0.2756], ["O", "2a", 0.5096, 0, 0.5876], ["O", "2a", 0.8853, 0, 0.7164], ["O", "4b", 0.1893, 0.3481, 0.2607], ["O", "4b", 0.2527, 0.1678, 0.8145]], "relaxed_in": "r²SCAN", "starting_structure": "a calculated one from the Open Quantum Materials Database"}, "ground_state": {"method": "r²SCAN", "program": "dft", "energy_above_hull_meV_per_atom": 13, "magnetic_order": "none"}, "notes_on_the_results": {"notes": ["By Löwdin's projections, As's p orbital along the axis of Vzz holds 0.64 electrons, and the two across it 0.66 each on average. These counts move charge from anions to cations, so they compare only between sites with like neighbours, and to about 0.03 electron. In our tests an imbalance of under 0.2 electron followed the gradient poorly."]}, "run_times": {"this_property": ["r²SCAN single point with electric field gradients (11 atoms, 288 k-points): 24 s on 4 vCPUs (AMD EPYC).", "r²SCAN single point (11 atoms, 288 k-points): 31 s on 4 vCPUs (AMD EPYC).", "Together these used 3.7 vCPU-minutes."]}}